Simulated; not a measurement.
{"material": "amorphous Sc₀.₉Sn₀.₁O₁.₅₅ on monolayer WS₂", "family": "amorphous insulators on monolayer channels", "design": {"channel": "WS2", "host": "Sc", "guest": "Sn", "share": 0.1, "nitrogen": 0}, "what": "one cell of amorphous Sc₀.₉Sn₀.₁O₁.₅₅", "formula": "Sc38Sn4O65", "method": "Quenched from the melt with the learned potential PET-MAD, which also gave the vibrations, and relaxed with its cell in r²SCAN (our DFT code). The gap with vibrations is from one snapshot, so its difference from the gap at rest is noisy. A gap is at Γ. It passes over one filled level for every 20 anions, and up to as many empty ones that are spread over fewer than ten atoms. Our DFT code is version 0.2.0, and VASP is version 6.6.1, in our patched build r10. PET-MAD gives forces in two ways, as the gradient of its energy and by a quicker direct prediction, which needn't agree with it. This cell was quenched with the gradient, and the glasses in the method's own check against measurements with the direct forces. The optical permittivity is from r²SCAN in VASP.", "check_against_measurements": {"summary": "This method failed its check, against 20 barriers for holes by photoemission on MoS₂ and WS₂ of one or more layers. A change of insulator was 1.31 eV off (root mean square), where 0.5 was allowed and predicting no change gives 1.28. The values were 1.0 eV off, and the worst, one each of TiO₂ and ZnO, 2.5 eV. Three changes of channel on silica were 0.95 eV off, against 0.57. Six conduction edges by internal photoemission were from 0.4 eV too low to 1.4 eV too high. These figures are from before hydrogen was tethered to the anions in the melt. The channel's gap, which the barrier for electrons subtracts, is unchecked, as are the density, the permittivity and the bonds.", "properties": {}}, "caveats": ["By our own rule, a cell is partly crystallised if its cations' strongest Bragg peak is over half a perfect crystal's. Glassy ones have 0.15 to 0.4 of it, and some lie between.", "The hybrid's gaps of these glasses can miss those of real films by about 2 eV either way. Silica's is 9.9 eV against a measured 8.9 (Afanas'ev and Stesmans, 2000)."], "quench_ps": 14.1, "partly_crystallised": false, "density_g_cm3": 4.127, "optical_permittivity_zz": 4.305, "gap_ev": {"r2scan": 4.137, "hse06": 5.215, "dielectric_dependent_pbe0": 5.8, "dielectric_dependent_pbe0_with_vibrations": 5.68}, "cations": {"Sc": {"anions_around": 6.184, "median_bond_angstrom": 2.128}, "Sn": {"anions_around": 5.75, "median_bond_angstrom": 2.072}}, "largest_force_left_ev_angstrom": 0.026, "structure_from_learned_potential": {"lattice_angstrom": [[10.908, 0.0, 0.0], [0.0, 10.908, 0.0], [0.0, 0.0, 10.908]], "sites_fractional": [["O", 0.2405, 0.0933, 0.2727], ["O", 0.3293, 0.2157, 0.535], ["O", 0.1273, 0.6365, 0.1307], ["O", 0.8339, 0.445, 0.4682], ["O", 0.7589, 0.1736, 0.29], ["O", 0.134, 0.9134, 0.8021], ["Sc", 0.5603, 0.9666, 0.8212], ["Sc", 0.1016, 0.8774, 0.4894], ["Sc", 0.7872, 0.9088, 0.649], ["O", 0.8751, 0.6969, 0.5133], ["Sc", 0.3391, 0.2057, 0.1692], ["O", 0.3389, 0.4419, 0.5754], ["O", 0.7376, 0.952, 0.4654], ["Sc", 0.2319, 0.3159, 0.6885], ["Sc", 0.6771, 0.2102, 0.6603], ["O", 0.1606, 0.587, 0.3721], ["Sc", 0.1951, 0.4725, 0.235], ["Sn", 0.2908, 0.7143, 0.0823], ["O", 0.3894, 0.8202, 0.1909], ["O", 0.9605, 0.979, 0.563], ["Sc", 0.5015, 0.7237, 0.3078], ["Sc", 0.7053, 0.3279, 0.3964], ["Sc", 0.7661, 0.7849, 0.3622], ["O", 0.697, 0.2563, 0.9655], ["O", 0.6052, 0.616, 0.6962], ["O", 0.8837, 0.7957, 0.7511], ["Sc", 0.1798, 0.178, 0.4232], ["O", 0.0995, 0.8756, 0.3113], ["O", 0.6012, 0.8367, 0.9752], ["O", 0.0214, 0.4141, 0.272], ["Sc", 0.8336, 0.1278, 0.9068], ["O", 0.8363, 0.2772, 0.7609], ["O", 0.4717, 0.9433, 0.4984], ["O", 0.1127, 0.3816, 0.8206], ["Sc", 0.8258, 0.5576, 0.1168], ["O", 0.3248, 0.8338, 0.9508], ["Sc", 0.9893, 0.8383, 0.9044], ["O", 0.6092, 0.3567, 0.7648], ["O", 0.2021, 0.0175, 0.5363], ["Sc", 0.2481, 0.7526, 0.791], ["O", 0.1962, 0.3842, 0.0603], ["O", 0.3711, 0.3557, 0.8176], ["O", 0.2902, 0.3276, 0.3192], ["Sc", 0.0962, 0.0411, 0.1766], ["Sc", 0.5793, 0.0264, 0.3833], ["Sc", 0.5685, 0.4828, 0.1515], ["Sc", 0.3552, 0.4555, 0.9736], ["O", 0.5873, 0.4341, 0.5228], ["O", 0.0638, 0.6663, 0.8344], ["O", 0.643, 0.6263, 0.225], ["Sc", 0.8694, 0.0793, 0.4195], ["O", 0.3869, 0.6966, 0.4471], ["Sc", 0.1012, 0.2403, 0.95], ["Sc", 0.4906, 0.7717, 0.5943], ["O", 0.7524, 0.3886, 0.1939], ["O", 0.0119, 0.1498, 0.3231], ["O", 0.6269, 0.8389, 0.7126], ["O", 0.218, 0.122, 0.0377], ["O", 0.8883, 0.7282, 0.0443], ["O", 0.8151, 0.2192, 0.5275], ["O", 0.0051, 0.1306, 0.8398], ["O", 0.4849, 0.5609, 0.8961], ["Sc", 0.084, 0.5184, 0.9446], ["Sc", 0.761, 0.8872, 0.0834], ["O", 0.4711, 0.3195, 0.0573], ["O", 0.8666, 0.8977, 0.2406], ["O", 0.6967, 0.5475, 0.9867], ["O", 0.2558, 0.6054, 0.9314], ["Sc", 0.915, 0.2803, 0.2091], ["O", 0.082, 0.2407, 0.5872], ["Sc", 0.7148, 0.5709, 0.5589], ["Sc", 0.5112, 0.2436, 0.8806], ["O", 0.6735, 0.0462, 0.0751], ["O", 0.7356, 0.0525, 0.7568], ["Sc", 0.9815, 0.5437, 0.4046], ["O", 0.0947, 0.8849, 0.0652], ["O", 0.8958, 0.6517, 0.2766], ["O", 0.2449, 0.1404, 0.7632], ["Sn", 0.4394, 0.337, 0.4485], ["Sc", 0.0822, 0.0688, 0.6905], ["O", 0.5157, 0.1292, 0.7276], ["O", 0.3619, 0.6574, 0.6855], ["Sc", 0.2771, 0.006, 0.8961], ["O", 0.5753, 0.1968, 0.4783], ["Sc", 0.5028, 0.95, 0.1044], ["O", 0.628, 0.7126, 0.4638], ["O", 0.9217, 0.447, 0.9989], ["O", 0.4902, 0.1065, 0.2214], ["O", 0.5417, 0.3603, 0.2926], ["O", 0.6137, 0.8763, 0.2597], ["Sc", 0.6378, 0.2103, 0.1427], ["Sc", 0.9307, 0.3533, 0.6213], ["Sc", 0.3773, 0.052, 0.6158], ["Sc", 0.4751, 0.4897, 0.7143], ["O", 0.9728, 0.1784, 0.074], ["Sc", 0.6178, 0.6771, 0.873], ["O", 0.8415, 0.5191, 0.7142], ["Sn", 0.0073, 0.7742, 0.189], ["O", 0.4524, 0.0637, 0.9563], ["O", 0.055, 0.5059, 0.5825], ["O", 0.8631, 0.9553, 0.9542], ["Sn", 0.9727, 0.6517, 0.6732], ["Sc", 0.7699, 0.4116, 0.8677], ["O", 0.3875, 0.9107, 0.7389], ["Sc", 0.2533, 0.6053, 0.5297], ["O", 0.1363, 0.7392, 0.6062], ["O", 0.3838, 0.5593, 0.154]]}, "structure_after_r2scan": {"lattice_angstrom": [[10.991, -0.059, -0.074], [-0.059, 10.932, 0.193], [-0.074, 0.193, 10.798]], "sites_fractional": [["O", 0.2344, 0.0956, 0.2801], ["O", 0.3209, 0.2247, 0.5443], ["O", 0.1306, 0.6389, 0.1302], ["O", 0.8371, 0.4449, 0.4674], ["O", 0.7343, 0.1577, 0.3023], ["O", 0.1339, 0.9156, 0.7998], ["Sc", 0.5544, 0.9709, 0.8193], ["Sc", 0.1003, 0.8849, 0.4922], ["Sc", 0.7857, 0.9181, 0.659], ["O", 0.886, 0.6935, 0.5091], ["Sc", 0.3375, 0.1989, 0.1714], ["O", 0.3465, 0.4493, 0.5746], ["O", 0.7435, 0.947, 0.4697], ["Sc", 0.2252, 0.3241, 0.686], ["Sc", 0.6647, 0.2224, 0.6577], ["O", 0.1678, 0.5845, 0.3723], ["Sc", 0.2001, 0.4705, 0.2377], ["Sn", 0.2963, 0.7061, 0.0806], ["O", 0.3972, 0.8102, 0.1874], ["O", 0.9611, 0.9829, 0.5651], ["Sc", 0.5169, 0.7166, 0.3024], ["Sc", 0.7088, 0.327, 0.3916], ["Sc", 0.7801, 0.7906, 0.37], ["O", 0.6971, 0.259, 0.9697], ["O", 0.6071, 0.6141, 0.6933], ["O", 0.8838, 0.7918, 0.7446], ["Sc", 0.1733, 0.1885, 0.4208], ["O", 0.1006, 0.8733, 0.3134], ["O", 0.5981, 0.8364, 0.9758], ["O", 0.0321, 0.4083, 0.2826], ["Sc", 0.8272, 0.1271, 0.9063], ["O", 0.8254, 0.2802, 0.7624], ["O", 0.4803, 0.9373, 0.4988], ["O", 0.1014, 0.3834, 0.8198], ["Sc", 0.8174, 0.5661, 0.121], ["O", 0.3211, 0.8313, 0.9495], ["Sc", 0.9874, 0.8385, 0.9014], ["O", 0.6025, 0.3636, 0.7739], ["O", 0.2032, 0.0242, 0.5384], ["Sc", 0.2469, 0.7563, 0.7878], ["O", 0.1923, 0.3813, 0.0614], ["O", 0.3646, 0.3602, 0.8191], ["O", 0.2948, 0.3248, 0.3199], ["Sc", 0.0898, 0.0437, 0.1782], ["Sc", 0.589, 0.0267, 0.3792], ["Sc", 0.564, 0.4766, 0.1442], ["Sc", 0.3499, 0.4521, 0.9759], ["O", 0.6011, 0.4143, 0.5318], ["O", 0.0624, 0.6673, 0.8375], ["O", 0.6458, 0.6202, 0.2091], ["Sc", 0.8684, 0.087, 0.4221], ["O", 0.4015, 0.6893, 0.4427], ["Sc", 0.1055, 0.228, 0.9345], ["Sc", 0.5037, 0.7651, 0.5868], ["O", 0.7534, 0.381, 0.1983], ["O", 0.0066, 0.1516, 0.3187], ["O", 0.6248, 0.8387, 0.7195], ["O", 0.2201, 0.1174, 0.0419], ["O", 0.8886, 0.7292, 0.0437], ["O", 0.8089, 0.2194, 0.5292], ["O", 0.9923, 0.1283, 0.8299], ["O", 0.485, 0.5622, 0.905], ["Sc", 0.082, 0.5134, 0.9485], ["Sc", 0.7616, 0.8837, 0.0791], ["O", 0.4692, 0.3164, 0.0596], ["O", 0.8712, 0.8948, 0.2358], ["O", 0.7047, 0.5521, 0.976], ["O", 0.2542, 0.6016, 0.9292], ["Sc", 0.9267, 0.3048, 0.1785], ["O", 0.078, 0.2453, 0.5847], ["Sc", 0.7217, 0.5631, 0.5615], ["Sc", 0.5032, 0.2443, 0.8823], ["O", 0.6789, 0.0442, 0.0707], ["O", 0.7218, 0.0599, 0.7542], ["Sc", 0.9891, 0.5406, 0.4066], ["O", 0.0857, 0.8931, 0.0628], ["O", 0.9008, 0.649, 0.2763], ["O", 0.2255, 0.1573, 0.7848], ["Sn", 0.441, 0.3368, 0.4537], ["Sc", 0.0822, 0.0712, 0.6895], ["O", 0.5071, 0.1393, 0.7279], ["O", 0.3678, 0.6671, 0.6863], ["Sc", 0.277, 0.0063, 0.8969], ["O", 0.558, 0.186, 0.4815], ["Sc", 0.5063, 0.945, 0.1047], ["O", 0.6394, 0.7035, 0.4588], ["O", 0.9254, 0.4424, 0.0273], ["O", 0.4901, 0.0988, 0.2187], ["O", 0.5413, 0.3692, 0.2985], ["O", 0.6205, 0.8725, 0.2588], ["Sc", 0.6389, 0.2021, 0.1422], ["Sc", 0.9292, 0.3517, 0.6259], ["Sc", 0.3868, 0.0542, 0.5995], ["Sc", 0.4712, 0.4953, 0.722], ["O", 0.9733, 0.175, 0.0648], ["Sc", 0.6168, 0.6827, 0.8703], ["O", 0.8454, 0.5179, 0.7144], ["Sn", 0.0116, 0.7735, 0.188], ["O", 0.4529, 0.0623, 0.9573], ["O", 0.0588, 0.5057, 0.5883], ["O", 0.8526, 0.9482, 0.9368], ["Sn", 0.9766, 0.651, 0.6728], ["Sc", 0.7618, 0.4115, 0.8679], ["O", 0.3812, 0.9281, 0.7419], ["Sc", 0.2614, 0.6126, 0.5271], ["O", 0.1413, 0.7411, 0.6056], ["O", 0.3826, 0.55, 0.1548]]}, "run_times": ["r²SCAN and HSE06 on the channel in our DFT code, 2 runs (3 to 12 atoms): 22 to 28 s each on 16 vCPUs (AMD EPYC, Intel Xeon).", "melt and quench of the film with PET-MAD, 16 runs (132 atoms): 838 to 2,862 s each on 4 vCPUs (AMD EPYC, Intel Xeon).", "relaxation of the sheet on the film with PET-MAD and D3, 16 runs (168 atoms): 431 to 943 s each on 4 vCPUs (AMD EPYC).", "r²SCAN+rVV10 relaxation of the stack in our DFT code, 16 runs (168 atoms): 78 to 245 s each on 16 vCPUs (AMD EPYC, Intel Xeon).", "melt, quench and vibrations of the glass with PET-MAD, on its energy's gradient, 6 runs (107 atoms): 2,018 to 3,438 s each on 4 vCPUs (AMD EPYC, Intel Xeon).", "r²SCAN relaxation of the glass in our DFT code, 6 runs (107 atoms): 91 to 719 s each on 16 vCPUs (AMD EPYC).", "levels of the glass in our DFT code, once with HSE06 and twice with dielectric-dependent PBE0, 6 runs (107 atoms): 238 to 721 s each on 16 vCPUs (AMD EPYC, Intel Xeon)."]}